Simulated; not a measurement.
{"formula": "Sc5MgCo4", "space_group": "P4/mmm", "property": "magnetic ground state among collinear orders", "method": {"name": "r²SCAN", "program": "dft", "known_error": "On metals of V to Ni other than oxides and halides in our tests, it told rightly whether a magnet has a net moment or is an antiferromagnet in 82 of 96, made strong magnets' net moments 14% too large on average, and gave moments to 13 of 22 that have no magnetic order. Its competing phases and elements may have used any of our builds. Put on one zero, their energies agreed within 0.13 meV per atom in nine of ten, but about one magnetic run in fifty ended in another state."}, "notes": ["The moments are spins alone, and a site's is that within a sphere whose radius is about 0.4 of its atom's shortest bond.", "A label such as Sc1 counts that element's sites, in the structure's order.", "The polarisation is averaged over about 0.1 eV.", "Moments that are too large can reverse the polarisation's sign, as they do in iron.", "r²SCAN puts the magnetic metals Cr, Fe and Co too low in energy beside many of their compounds, so one that has been made can seem unstable, most of all where that element is among its competing phases.", "In our tests r²SCAN made most magnetic metals' net moments too large, a few by over half. A weak moment can be several times too large, and even a large one may not be real."], "caution": "Some of these results are doubtful; see the notes after them.", "values": {"magnetic_order": "ferromagnetic", "kind_of_order_is_decided_in_this_method": true, "net_moment_μB_per_formula_unit": 1.43, "magnetisation_T": 0.097, "site_moments_μB": {"Sc1": -0.4, "Sc2": -0.36, "Sc3": -0.22, "Mg": 0.04, "Co1": 1.17, "Co2": 1.27}, "spin_polarisation_at_fermi_level_percent": 38, "list_of_orders": [{"order": "parallel spins", "energy_meV_per_magnetic_atom": 0}, {"order": "spins opposed in none of the Co2–Co2 pairs at 3.16 Å, none of the Co1–Co1 pairs at 3.16 Å, none of the Co1–Co2 pairs at 3.20 Å and all of the Co2–Co2 pairs at 7.75 Å", "energy_meV_per_magnetic_atom": 9.7}, {"order": "spins opposed in none of the Co2–Co2 pairs at 3.16 Å, 1/5 of the Co1–Co1 pairs at 3.16 Å, none of the Co1–Co2 pairs at 3.20 Å and none of the Co2–Co2 pairs at 7.75 Å", "energy_meV_per_magnetic_atom": 12.9}, {"order": "spins opposed in all of the Co2–Co2 pairs at 3.16 Å, 4/5 of the Co1–Co1 pairs at 3.16 Å, none of the Co1–Co2 pairs at 3.20 Å and none of the Co2–Co2 pairs at 7.75 Å", "energy_meV_per_magnetic_atom": 117}]}, "structure": {"cell": {"a": 3.155, "c": 17.307}, "sites": [["Sc", "1a", 0, 0, 0], ["Sc", "2g", 0, 0, 0.1806], ["Sc", "2g", 0, 0, 0.3601], ["Mg", "1d", 0.5, 0.5, 0.5], ["Co", "2h", 0.5, 0.5, 0.0912], ["Co", "2h", 0.5, 0.5, 0.2761]], "relaxed_in": "r²SCAN", "starting_structure": "a calculated one, made by putting other elements into a structure from the Materials Project or the Crystallography Open Database and relaxing it with the learned potential PET-OMat"}, "ground_state": {"method": "r²SCAN", "program": "dft", "energy_above_hull_meV_per_atom": 3}, "notes_on_the_results": {"notes": ["By their coarse meshes of k-points, the list's energies can be several meV off.", "The opposed moments on Sc are too small to count in the order's name, and over 0.5 μB they would make it ferrimagnetic.", "This is the lowest state found from 26 collinear starts. The list's distances and energies, per Co, are from rougher runs with fewer k-points, on the structure relaxed from parallel spins. With the two compared states relaxed and with the full k-points, the best other state (spins opposed in none of the Co2–Co2 pairs at 3.16 Å, 1/5 of Co1–Co1 at 3.16 Å, none of Co1–Co2 at 3.20 Å and all of Co2–Co2 at 7.75 Å) lies 6.2 meV per Co higher. The list leaves out further states, from +15.9 up.", "The best other state, which lay at +15.9 meV per Co in the rougher runs, has relaxed into a structure that differs from the ground state's by a strain of up to 2.2% and shifts of up to 0.03 Å. A start with parallel spins that is relaxed from there reaches no clearly lower form."]}}